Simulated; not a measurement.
{"formula": "Pu3Br3Cl4", "space_group": "I-43d", "property": "magnetic ground state among collinear orders", "method": {"name": "r²SCAN+rVV10", "program": "dft", "known_error": "On compounds of Ce, Yb and the actinides in our tests, it told rightly whether a magnet has a net moment or is an antiferromagnet in 29 of 41, and gave moments to 30 of 43 that have no magnetic order."}, "notes": ["The moments are spins alone, and a site's is that within a sphere whose radius is about 0.4 of its atom's shortest bond.", "The values with spin–orbit coupling rest on a further run, with no atom moved and the spins started along c. All the others leave it out. A small change in an actinide's spin doesn't show that the coupling matters little.", "The polarisation is averaged over about 0.1 eV.", "A partly filled 5f shell has several states in r²SCAN, and a calculation can end in one that is up to 0.1 eV per atom above the lowest, with another gap and another ranking of the magnetic orders. In our tests, r²SCAN's volumes for metals with moments on plutonium ran from 6% too small to 10% too large. In our tests, r²SCAN put plutonium's dihalides, Pu₂Cl₅ and Pu₂Br₅ 50 to 150 meV per atom below mixtures of the metal and the trihalide. That is doubtful, since a study of the phase diagram of Pu and PuCl₃ found no lower chloride (Los Alamos report LADC-5728).", "The moments on plutonium are the spins alone, without the orbital moment, which opposes the spin and is usually as large or larger. The real moments on plutonium, and their order, may be quite different, and in many such metals they vanish. With five 5f electrons plutonium's real moment is about 1 μB at most, and with six it is zero, so a larger spin here doesn't mean a larger real moment.", "Without a U, r²SCAN+rVV10 can turn an insulating oxide or halide with moments into a metal.", "r²SCAN+rVV10 can give a metal moments that are too large, or that the real one lacks, and can choose the wrong order."], "caution": "Some of these results are doubtful; see the notes after them.", "values": {"magnetic_order": "ferromagnetic", "kind_of_order_is_decided_in_this_method": true, "net_moment_μB_per_formula_unit": 17.0, "magnetisation_T": 0.73, "site_moments_μB": {"Pu": 5.28}, "spin_polarisation_at_fermi_level_percent": 100, "whole_band_gap_of_the_insulating_spin_eV": 5.82, "with_spin_orbit": {"sizes_of_spin_moments_μB": {"Pu": 5.12}, "net_spin_moment_μB_per_formula_unit": 16.6}, "without_it_on_the_same_k_points": {"sizes_of_spin_moments_μB": {"Pu": 5.28}, "net_spin_moment_μB_per_formula_unit": 17.0}, "list_of_orders": [{"order": "parallel spins", "energy_meV_per_magnetic_atom": 0}, {"order": "spins opposed in half of the Pu–Pu pairs at 4.81 Å, 2/3 at 5.73 Å, 2/3 at 5.77 Å and 1/3 at 7.02 Å", "energy_meV_per_magnetic_atom": 13.6}, {"order": "spins opposed in half of the Pu–Pu pairs at 4.81 Å, 2/3 at 5.73 Å, 2/3 at 5.77 Å and 2/3 at 7.02 Å", "energy_meV_per_magnetic_atom": 13.8}, {"order": "spins opposed in half of the Pu–Pu pairs at 4.81 Å, all at 5.73 Å, all at 5.77 Å and half at 7.02 Å", "energy_meV_per_magnetic_atom": 14.2}]}, "structure": {"cell": {"a": 10.288}, "sites": [["Pu", "12a", 0.375, 0, 0.25], ["Br", "12b", 0.875, 0, 0.25], ["Cl", "16c", 0.1678, 0.1678, 0.1678]], "relaxed_in": "r²SCAN+rVV10", "starting_structure": "a calculated one from the Alexandria database"}, "ground_state": {"method": "r²SCAN+rVV10", "program": "dft", "energy_above_hull_meV_per_atom": 0}, "notes_on_the_results": {"notes": ["By their coarse meshes of k-points, the list's energies can be several meV off.", "This is the lowest state found from 18 collinear starts. The list's distances and energies, per Pu, are from rougher runs with fewer k-points, on one structure close to the final one. With the full k-points, and relaxed only where that promised a gain, the best other state (spins opposed in half of the pairs at 4.81 Å, 2/3 at 5.73 Å, 2/3 at 5.77 Å and half at 7.02 Å) lies 12.7 meV per Pu higher. The list leaves out further states, from +14.3 up.", "Parallel spins gain 15.0 meV per Pu on leaving the crystal's symmetry, under which the electrons share a degenerate level's orbitals equally. That comes from filling some of those orbitals rather than others, together with the distortion, and mostly from the filling if the atoms hardly move.", "Spin–orbit coupling, which the search of orders leaves out, splits an f shell's levels by itself, so the real crystal may gain nothing by distorting.", "A distortion to a lower symmetry shifts atoms by up to 0.02 Å, which is averaged out in the structure that is given.", "It is a half-metal, with its gap in the minority spin. DFT can miss strong correlation in the 5f bands of plutonium, so the real states at the Fermi level may be quite different."]}}